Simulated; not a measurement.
{"formula": "AlTaO4", "space_group": "C2/m", "property": "point defect", "of": {"defect": "Ta vacancy"}, "method": {"name": "r²SCAN supercell at one k-point, searched from several starting structures in PBEsol, corrected for its size, and set against HSE06's band edges", "program": "VASP 6.6.1, with our DFT code for the band edges and the permittivity, our DFT code for the search for higher spins, and pydefect 0.10.1 for the correction", "known_error": "This sort of defect wasn't checked systematically, but donors' levels deeper than 0.1 eV were 0.4 eV from measured ones on average, and anion vacancies' 0.6 eV, and localised holes were up to 0.8 eV too deep; formation energies were 0.5 eV off for Schottky and Frenkel pairs, nearly all in halides, and a like calculation of neutral oxygen vacancies was 0.8 eV off."}, "notes": ["Charges from +3 to −5 were calculated, in a supercell of 96 atoms whose images lie 9.9 Å apart. There, at one mean-value k-point, away from Γ, VASP relaxed 80 defect structures with PBEsol, and then, with r²SCAN, the best at each charge that the defect held. A relaxation stops, often at its first step in the second functional, once it is predicted to gain under 4 meV more in the first or 8 meV in the second, and that gain is counted. One that runs out of steps may have up to 50 meV left. The size correction (after Kumagai and Oba) uses a static permittivity of 9.0 to 13.3 by axis.", "The remaining notes are on the crystal's structure and ground state.", "A real form can lie above another if it is made at high pressure or temperature. DFT can also misrank two forms, as r²SCAN puts rutile above anatase, and hcp Co above bcc.", "In a wide-gap oxide of Ti, V, Nb, Ta, Mo or W, the gap in r²SCAN is typically 0 to 15% below the measured edge of absorption, by our tests."], "caution": "Some of these results are doubtful; see the notes after them.", "structure": {"cell": {"a": 12.131, "b": 3.779, "c": 6.457, "beta": 107.69}, "sites": [["Al", "4i", 0.2009, 0, 0.3208], ["Ta", "4i", 0.1057, 0, 0.7334], ["O", "4i", 0.0576, 0, 0.3646], ["O", "4i", 0.1413, 0, 0.026], ["O", "4i", 0.2623, 0, 0.642], ["O", "4i", 0.3585, 0, 0.2974]], "relaxed_in": "r²SCAN", "starting_structure": "a measured one from the Crystallography Open Database"}, "values": {"host_band_gap_eV": 5.74, "stable_charges": null, "transition_levels": [{"charges": "+3/+2", "above_valence_band_eV": 0.51, "below_conduction_band_eV": 5.24}, {"charges": "+2/+1", "above_valence_band_eV": 0.96, "below_conduction_band_eV": 4.79}, {"charges": "+1/0", "above_valence_band_eV": 1.28, "below_conduction_band_eV": 4.46}, {"charges": "0/-1", "above_valence_band_eV": 1.88, "below_conduction_band_eV": 3.86}, {"charges": "-1/-2", "above_valence_band_eV": 2.94, "below_conduction_band_eV": 2.8}, {"charges": "-2/-3", "above_valence_band_eV": null, "below_conduction_band_eV": null}, {"charges": "-3/-4", "above_valence_band_eV": null, "below_conduction_band_eV": null}, {"charges": "-4/-5", "above_valence_band_eV": 3.49, "below_conduction_band_eV": 2.25, "kind": "hole localised at the defect"}], "formation_energy_with_fermi_level_at_valence_band_top_eV": {"+3": 4.75, "+2": 5.26, "+1": 6.21, "0": 7.5, "-1": 9.38, "-2": 12.32, "-3": null, "-4": null, "-5": null}, "formation_energy_with_fermi_level_in_mid_gap_eV": 6.51, "growth_for_these_energies": {"favours_the_defect": "most", "chemical_potentials_from_elements_at_0_K_eV": {"Ta": -8.19}, "in_equilibrium_with": ["O₂ gas at 1000 K and 1 bar", "solid Al₂O₃ from the Materials Project"]}, "opposite_growth": {"chemical_potentials_from_elements_at_0_K_eV": {"Ta": -0.1}, "in_equilibrium_with": ["solid Al₂O₃ from the Materials Project", "solid Al₂Ta₆O₁₁ from our own calculations"], "adds_to_formation_energy_eV": 8.09}, "unpaired_electrons": {"+3": 2, "+2": 1, "+1": 0, "0": 1, "-1": 2, "-2": 1, "-3": null, "-4": null, "-5": 0}, "capture_of_a_carrier": {"charge_before": -2, "captures": "hole", "zero_phonon_line_eV": 2.94, "relaxation_energy_eV": 1.01, "mean_phonon_energy_meV": 77, "huang_rhys_factor": 13.1, "classical_barrier_to_nonradiative_capture_eV": 0.92, "emission_peak_if_radiative_eV": 1.93, "emission_width_at_300_K_eV": 0.69}}, "ground_state": {"method": "r²SCAN", "program": "our DFT code", "energy_above_hull_meV_per_atom": 7, "magnetic_order": "none"}, "notes_on_the_results": {"notes": ["Aligned by the mean electrostatic potential, HSE06's valence-band top lies 0.76 eV below r²SCAN's, and its conduction-band bottom 0.33 eV above r²SCAN's, whose gap is 4.65 eV with the supercell's settings. These values leave out spin–orbit coupling, which hardly changes the ground state's gap. Unless it is said below, a deep level stays put while those edges move, so its depth changes by that edge's shift.", "At the level (−4/−5) the hole is localised on a single O (one with 1 Al and 1 Ta neighbours). Its energy is taken from the orbital that it empties, in the distorted cell with that orbital filled, since r²SCAN would spread it out, and moves with the valence-band top from r²SCAN to HSE06.", "At a charge of −5, one O atom nearby moves 1.6 Å away from the site, and then has 1 Al at 1.74 Å and 2 Ta at 2.10 Å, while one other O atom moves 1.4 Å away from the site. At a charge of −2, with one unpaired electron and 72% of the atoms' spin on one O, one O atom nearby moves 1.7 Å, into the empty site, and then has 1 O at 1.35 Å. At a charge of −1, with two unpaired electrons and 86% of the atoms' spin on two O, one O atom nearby moves 1.6 Å, and then has 1 O at 1.25 Å. At a charge of 0, with one unpaired electron and 89% of the atoms' spin on three O, one O atom nearby moves 1.9 Å, into the empty site, and then has 2 O at 1.36 Å. At a charge of +1, one O atom nearby moves 2.1 Å, into the empty site, and then has 2 O at 1.38 to 1.43 Å, while one other O atom moves 1.4 Å, and 4 atoms have between them formed 3 O–O bonds of 1.38 to 1.51 Å. At a charge of −4 the defect has the localised hole. 67% of its orbital is on one O, with 23% on another O nearby. The first O's bond to Al, of 1.75 Å, lengthens by 0.02 Å, and its bond to Ta, of 1.91 Å, lengthens by 0.14 Å.", "At a charge of −3 it or the atoms near it can rearrange, but the best such structure that was found misses being stable by 0.48 eV where it comes nearest: one O atom nearby moves 3.1 Å, into the empty site, and then has 1 O at 1.50 Å.", "Where a closed shell's last filled and first empty orbitals lay close in energy and were at least partly localised, our DFT code relaxed it in r²SCAN both without spin and as a triplet. For the charge of +3, where they lay 0.61 eV apart, the triplet was then relaxed in VASP too, and there it lies 0.52 eV lower than the closed shell, and so takes its place. No state with opposed spins and no net moment was sought.", "At a charge of −2 the defect can capture a hole from the valence-band top, which frees 2.94 eV. The atoms then move, by 2.3 amu^½ Å in mass-weighted distance, and give 1.01 eV to phonons, so the emission peaks at 1.93 eV. Of that relaxation, 0.34 eV is the correction for the cell's size, mostly for the ions' polarisation beyond it. The motion and its forces are only those within the cell. By the forces that set off that motion, the phonons' mean energy is 77 meV, and so the Huang–Rhys factor is 13. That makes the band 0.66 eV wide at half its height in the cold, and 0.69 eV at 300 K. The two states' parabolas cross 0.92 eV up, which is the classical barrier to capture without light. Any error in HSE06's gap passes into these energies. Stiff modes rule the phonons' mean energy, so the Huang–Rhys factor is a lower bound. The hole is taken from its band's edge, though by this method it first traps itself in this crystal, by 0.71 eV, which would lower the zero-phonon line by as much. In our tests in GaN, this method's emission peaks were 0.15 to 0.9 eV too low.", "At a charge of −3 or above, the vacancy's holes can bond the anions around it in many ways. So further starting structures brought those anions together, or moved one towards the empty site. The most promising new structures, if any, were also relaxed in r²SCAN, and count where it finds them clearly lower. A still lower one isn't ruled out. At a charge of −5 the correction for the cell's size is 4.1 eV. It takes the charge as a point, and hasn't been tested here at so high a charge, so what rests on that state is less sure than usual.", "The closed shell at a charge of −3 came out unstable beside a stable open one, from whose structure it wasn't started. So a lower form or spin of it may have been missed, and its energy and levels aren't settled. With the Fermi level at the conduction-band bottom, Al on Ta's site and a distant vacancy of Al together cost 2.3 eV less, so there this vacancy may turn into such a pair. By this method a hole also traps itself in the perfect crystal, by 0.71 eV, so no more than the rest of its depth binds it to the defect.", "These numbers aren't settled, and are only for information. The charges that came out stable are +3, +2, +1, 0, −1, −2, −4 and −5. With the Fermi level at the valence-band top, the formation energy came out at 16.17 eV at a charge of −3.", "O₂ is taken as no richer than at 1000 K and 1 bar, and all else is at 0 K. With the Fermi level near enough to the conduction-band bottom its energy is below zero, so it would form until it had pushed the Fermi level back.", "The size correction reaches 4.1 eV, so the energy at a charge of −3 and −5 is less sure. The level (+3/+2) lies inside r²SCAN's own valence band, and would leave the gap if it moved with that edge to HSE06's. By this method, the last hole at a charge of +3 is bound hardly more deeply, if at all, than one that traps itself in the perfect crystal, which gains 0.71 eV with its self-interaction avoided. So it may belong or pass to the host, and that charge may not be stable. Its structure at a charge of +3 and +2 isn't described here, and may differ by bonds that are broken or made. Each charge's spin was chosen at a k-point that splits degenerate levels, and in PBEsol unless another came close there or a triplet was run as above, so a higher one may be the true one. Only the nearest neighbours are listed, so longer bonds may be left out. In such a compound of Ta, HSE06's gap may be too wide as well as too narrow, and the levels' depths err with it. The edges' error also passes into the formation energies of charged states, and of those with a shallow or localised carrier.", "Separate calculations, on this crystal or similar ones, suggest that, at a charge of −3 or −4, the vacancy may have a lower structure than this search found. So the values that this is estimated to change most aren't given, and others may be off by some tenths of an eV. The other values and notes are for the structures that were found, which may persist behind a barrier that wasn't calculated.", "At one or more charges, the potentials at the distant atoms, on which the correction for the supercell's size is aligned, disagree among themselves. So that correction is unusually uncertain there, and the values that it's likeliest to spoil aren't given.", "The remaining notes are on the crystal's structure and ground state.", "The crystal lies 7 meV per atom above another structure of this formula, a measured one (COD 9004254) in space group Pbcn."]}, "run_times": {"this_property": ["Our DFT code, r²SCAN single point (12 atoms, 72 k-points): 5 s on 4 vCPUs (Intel Xeon Platinum 8375C).", "Our DFT code, HSE06 single point with band energies (12 atoms, 36 k-points, bands at 7 k-points): 35 s on 16 vCPUs (AMD EPYC).", "Our DFT code, r²SCAN single point with band energies (12 atoms, 128 k-points, bands at 4 k-points): 8 s on 4 vCPUs (AMD EPYC).", "Our DFT code, r²SCAN DFPT Γ-point phonons, permittivity and Born charges with their ground state (12 atoms, 72 k-points, further k-points of its own for the field's response): 15 s on 16 vCPUs (AMD EPYC).", "pydefect, finite-size charge corrections, 100 runs: 1 to 5 s each on 4 vCPUs (AMD EPYC), summing to 5.0 min.", "Our DFT code, r²SCAN relaxation of a supercell's atoms, to compare its spins, 2 runs (95 atoms, 1 k-point): 6.9 min (5 steps) and 16 min (spin-polarised, 7 steps) on 4 vCPUs (Intel Xeon).", "Its runs, timed or not, include those on the perfect crystal, and any on an element, but not those behind its hull of competing phases."]}}